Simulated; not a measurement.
{"material": "amorphous SiO₂/largely crystalline HfO₂ with an oxide layer of 50% B and 50% Dy", "family": "dipole layers between amorphous silica and largely crystalline hafnia", "design": {"dopant": "B", "codopant": "Dy", "share": 50}, "added_cations_1e14_per_cm2": {"B": 3.63, "Dy": 3.63}, "method": "Learned potentials made this structure. NEP89 quenched the two films, and PET-MAD relaxed them, and then, with every mass set to 25 u, melted the middle of the stack at 5000 K, held it at 3200 K for 4.5 ps, cooled it to 1400 K in 9 ps and then to 100 K, and relaxed it. r²SCAN in our DFT code at 500 eV (PAW, Γ point, dipole correction) then relaxed it for up to 12 steps, towards 0.12 eV/Å. Atoms tagged 0 stayed where the potentials put them, and those tagged 2 moved as one body. The undoped stacks' and crystalline oxides' values were calculated beforehand in our DFT code, with the same PAW files. A threshold shift is the vacuum step of a blank, which is the same stack with a layer of HfO₂, less this stack's. The learned potential is poor for open 4f shells, so it melted Y in place of Dy, and only the DFT relaxation tells the two apart. There Dy is trivalent, with its 4f electrons held in the core, so their levels are left out of the gap.", "check_against_measurements": "This method missed its check: for six elements, differences between mean shifts were 0.32 V off, where 0.25 was allowed and predicting no change gives 0.44. That supports a large change's direction, and not its size. The other quantities are unchecked. No measured shift was compared for B. Measured with Dy alone, in other stacks: about −0.25 V from a 1 nm cap, of which an unknown share reached the interface (Van Elshocht et al., Journal of Vacuum Science and Technology B 27, 209, 2009).", "limits": "There is no silicon channel, gate metal or fixed charge, and the layer was put at the interface by hand. The potentials have no explicit long-range electrostatics. PET-MAD's energies favour large dipoles more than r²SCAN's do, so it probably exaggerates differences between layers. The slab's free faces can set its gap. The melt's height is fixed by an assumed volume for each oxide, which the added thickness mostly repeats.", "note": "This is one small glass. Its step scatters from glass to glass by 0.6 to 1.2 V, depending on the layer, so only the mean of many is a prediction. A state's shares are as our DFT code divides it among the atoms, and another division would give other shares.", "caution": "Some of these results are doubtful; see the notes after them.", "zero_of_the_shifts": "The blank only adds HfO₂ to HfO₂, which should shift nothing, yet its vacuum step lies 0.26 ± 0.05 V from that of the stack with no layer, for an unknown cause. So the zero of these shifts is unsure by about that much, and those from the blank were mostly more negative than the measured ones.", "threshold_shift_of_all_cells_V": {"mean": -0.361, "standard_error": 0.077, "cells": 128, "mean_from_the_stack_with_no_layer": -0.097}, "r2SCAN": {"vacuum_step_hafnia_less_silica_eV": -1.924, "slab_gap_eV": 4.327, "highest_filled_state_shares": {"O": 0.95, "Si": 0.0, "Hf": 0.05, "B": 0.0, "Dy": 0.0}, "lowest_empty_state_shares": {"O": 0.4, "Si": 0.0, "Hf": 0.6, "B": 0.0, "Dy": 0.0}, "threshold_shift_V": -0.02, "largest_force_left_eV_per_angstrom": 0.743, "dopants": {"B": {"effective_coordination_number": 3.15, "oxygen_bond_angstrom": 1.4, "share_of_its_oxygens_on_Si": 0.25, "share_of_its_oxygens_on_Hf": 0.67}, "Dy": {"effective_coordination_number": 5.63, "oxygen_bond_angstrom": 2.26, "share_of_its_oxygens_on_Si": 0.38, "share_of_its_oxygens_on_Hf": 0.71}}, "Si_O_Si_bridges": 43, "oxygens_on_one_Si": 10, "O_O_bonds": 0}, "structure_from_the_learned_potentials": {"cell_angstrom": [10.5, 10.5, 29.0], "elements": "O O O O O Si Si O Si Si Si Si O O O O O O Si O O O Si O Si Si O Si Si O O O O O O Si O O O O Si O O O O Si Si Si O O O Si Si Si O O O O O O O Si O O O Si O O Si Si O O Hf Hf O Hf Hf O Hf O O O O O Hf O O O O Hf O O Hf Hf Hf Hf Hf O Hf O O Hf Hf O O O O O O O O Hf O O Hf O Hf O O O O O Hf O O Hf O O O O O Hf O O O O Hf O Hf O O O Hf O B Dy O O O B O O B O Dy O O Dy B O O O O Dy", "tags": "11100010101011010011110001001100010111001110101101010011110111000111000021212112221112111112212111112221211122222222222121111112212221112112122211111111111111111111", "positions_angstrom": [[7.539, 0.715, 10.08], [10.345, 6.068, 11.192], [10.377, 7.59, 13.418], [3.056, 2.138, 5.365], [9.836, 2.84, 7.658], [6.588, 8.017, 8.614], [9.598, 6.429, 12.577], [6.633, 6.939, 7.41], [2.927, 8.254, 9.476], [5.746, 5.693, 6.922], [5.632, 3.552, 11.446], [9.728, 3.36, 6.103], [8.974, 9.512, 10.764], [2.91, 1.134, 14.033], [7.892, 8.933, 8.46], [0.528, 0.605, 17.444], [4.562, 0.267, 6.532], [6.863, 2.815, 7.598], [6.734, 6.442, 11.444], [2.407, 2.811, 10.882], [8.293, 0.494, 12.888], [6.628, 7.196, 9.999], [1.737, 2.535, 6.198], [1.404, 1.349, 7.275], [3.181, 6.99, 6.778], [0.993, 6.225, 10.056], [0.522, 5.616, 8.607], [4.098, 9.515, 7.399], [0.095, 8.612, 14.65], [1.442, 7.799, 9.974], [2.936, 9.624, 8.55], [5.341, 8.984, 8.288], [10.031, 4.957, 6.228], [9.504, 1.326, 14.823], [1.696, 6.51, 6.376], [1.401, 1.582, 11.095], [3.993, 8.427, 10.672], [4.834, 2.554, 15.367], [3.284, 7.019, 8.412], [5.412, 4.876, 8.284], [1.706, 0.482, 13.148], [0.467, 1.527, 9.799], [6.685, 4.823, 11.365], [1.871, 3.975, 6.967], [5.871, 2.331, 12.434], [6.883, 3.196, 6.003], [8.487, 4.916, 14.879], [2.672, 4.248, 11.62], [3.531, 8.483, 6.276], [1.963, 4.358, 13.043], [0.426, 2.668, 5.243], [4.949, 8.601, 11.981], [5.512, 3.273, 8.398], [0.095, 1.511, 8.23], [8.488, 6.255, 15.82], [8.102, 6.895, 12.196], [4.261, 4.306, 11.942], [1.003, 8.027, 15.884], [6.562, 4.777, 5.873], [6.296, 9.643, 11.814], [9.177, 9.007, 15.337], [8.544, 10.157, 9.27], [9.449, 0.382, 8.132], [4.343, 6.039, 6.198], [8.344, 2.953, 5.395], [7.741, 10.366, 11.502], [5.478, 2.924, 9.949], [5.528, 7.112, 12.298], [0.892, 5.282, 7.068], [4.426, 1.811, 6.156], [4.299, 2.592, 7.579], [5.72, 2.302, 5.308], [7.335, 1.772, 23.327], [0.156, 2.917, 19.733], [2.082, 0.629, 23.747], [0.422, 10.166, 19.294], [3.834, 1.779, 23.327], [7.005, 4.229, 17.902], [7.737, 8.102, 16.327], [2.079, 5.883, 23.755], [0.332, 3.032, 21.748], [9.082, 8.322, 23.696], [5.713, 7.097, 19.569], [1.023, 9.871, 14.131], [3.529, 2.484, 19.622], [5.587, 0.629, 23.75], [3.886, 3.928, 18.203], [9.069, 3.796, 15.994], [2.134, 9.406, 20.12], [7.214, 2.789, 19.498], [9.021, 4.288, 19.978], [0.33, 5.558, 21.94], [3.83, 7.033, 23.324], [5.419, 0.238, 18.262], [9.083, 9.69, 22.218], [6.608, 2.887, 15.989], [7.369, 8.423, 19.577], [5.742, 4.216, 20.152], [10.391, 2.18, 16.368], [0.619, 6.323, 17.519], [9.08, 5.881, 23.757], [0.332, 1.775, 23.328], [5.584, 9.694, 22.222], [5.585, 9.562, 20.036], [5.582, 5.885, 23.754], [3.053, 5.518, 16.102], [8.176, 7.182, 18.242], [2.021, 4.151, 19.977], [7.335, 0.307, 21.929], [5.582, 3.071, 23.702], [9.083, 3.067, 23.71], [2.081, 9.696, 22.218], [2.079, 8.324, 23.69], [0.331, 8.284, 21.738], [7.333, 7.03, 23.327], [0.331, 0.311, 21.932], [9.082, 4.44, 22.235], [7.342, 3.03, 21.748], [5.578, 8.325, 23.696], [0.554, 8.565, 18.156], [3.833, 8.285, 21.738], [1.646, 1.523, 19.743], [2.169, 5.041, 18.021], [3.305, 6.46, 18.828], [9.12, 1.739, 19.344], [3.829, 8.254, 19.612], [9.424, 5.144, 13.589], [7.337, 8.279, 21.74], [3.831, 5.557, 21.941], [5.296, 6.109, 16.672], [3.836, 0.311, 21.934], [5.582, 4.445, 22.232], [2.084, 3.07, 23.702], [5.46, 1.667, 19.804], [0.414, 3.74, 17.893], [3.902, 9.308, 18.004], [0.33, 7.032, 23.324], [7.162, 1.309, 14.807], [5.338, 5.41, 18.576], [9.081, 0.624, 23.748], [9.088, 9.514, 20.042], [7.334, 5.557, 21.941], [2.079, 4.443, 22.231], [3.834, 3.032, 21.745], [4.911, 8.721, 15.431], [2.666, 0.295, 16.353], [1.704, 2.481, 15.872], [3.93, 7.734, 15.591], [0.658, 1.646, 12.578], [4.113, 6.471, 16.096], [6.802, 1.702, 17.673], [6.97, 9.379, 17.79], [8.358, 1.039, 14.161], [3.709, 1.329, 17.943], [3.057, 3.649, 14.681], [2.279, 5.391, 10.56], [4.222, 9.311, 13.192], [5.168, 0.739, 13.709], [0.722, 7.667, 17.185], [6.21, 8.368, 15.17], [7.008, 4.358, 14.662], [4.677, 10.064, 15.718], [2.178, 0.18, 11.575], [9.095, 5.256, 17.865]]}, "structure_after_r2SCAN": {"cell_angstrom": [10.5, 10.5, 29.0], "elements": "O O O O O Si Si O Si Si Si Si O O O O O O Si O O O Si O Si Si O Si Si O O O O O O Si O O O O Si O O O O Si Si Si O O O Si Si Si O O O O O O O Si O O O Si O O Si Si O O Hf Hf O Hf Hf O Hf O O O O O Hf O O O O Hf O O Hf Hf Hf Hf Hf O Hf O O Hf Hf O O O O O O O O Hf O O Hf O Hf O O O O O Hf O O Hf O O O O O Hf O O O O Hf O Hf O O O Hf O B Dy O O O B O O B O Dy O O Dy B O O O O Dy", "tags": "11100010101011010011110001001100010111001110101101010011110111000111000021212112221112111112212111112221211122222222222121111112212221112112122211111111111111111111", "positions_angstrom": [[7.437, 0.719, 9.989], [10.351, 6.022, 11.131], [10.369, 7.497, 13.358], [3.056, 2.138, 5.365], [9.836, 2.84, 7.658], [6.588, 8.017, 8.614], [9.58, 6.368, 12.496], [6.633, 6.939, 7.41], [2.916, 8.257, 9.475], [5.746, 5.693, 6.922], [5.631, 3.551, 11.422], [9.728, 3.36, 6.103], [8.915, 9.566, 10.744], [2.742, 1.074, 14.048], [7.892, 8.933, 8.46], [0.436, 0.539, 17.068], [4.562, 0.267, 6.532], [6.863, 2.815, 7.598], [6.72, 6.428, 11.413], [2.424, 2.847, 10.769], [8.18, 0.528, 12.79], [6.578, 7.21, 9.996], [1.737, 2.535, 6.198], [1.404, 1.349, 7.275], [3.181, 6.99, 6.778], [1.014, 6.233, 10.029], [0.522, 5.616, 8.607], [4.098, 9.515, 7.399], [-0.084, 8.627, 14.501], [1.426, 7.817, 9.962], [2.936, 9.624, 8.55], [5.341, 8.984, 8.288], [10.031, 4.957, 6.228], [9.408, 1.387, 14.642], [1.696, 6.51, 6.376], [1.412, 1.641, 11.036], [3.922, 8.445, 10.741], [4.73, 2.639, 15.096], [3.284, 7.019, 8.412], [5.412, 4.876, 8.284], [1.564, 0.54, 13.079], [0.439, 1.544, 9.787], [6.666, 4.823, 11.306], [1.871, 3.975, 6.967], [5.935, 2.308, 12.343], [6.883, 3.196, 6.003], [8.281, 4.926, 14.667], [2.677, 4.268, 11.543], [3.531, 8.483, 6.276], [1.874, 4.374, 12.902], [0.426, 2.668, 5.243], [4.973, 8.56, 11.972], [5.512, 3.273, 8.398], [0.095, 1.511, 8.23], [8.298, 6.269, 15.592], [8.099, 6.894, 12.119], [4.247, 4.254, 11.968], [0.823, 8.209, 15.819], [6.562, 4.777, 5.873], [6.21, 9.641, 11.732], [8.953, 8.992, 15.058], [8.507, 10.182, 9.242], [9.449, 0.382, 8.132], [4.343, 6.039, 6.198], [8.344, 2.953, 5.395], [7.642, 10.406, 11.423], [5.428, 2.924, 9.939], [5.511, 7.072, 12.29], [0.892, 5.282, 7.068], [4.426, 1.811, 6.156], [4.299, 2.592, 7.579], [5.72, 2.302, 5.308], [6.884, 1.706, 23.013], [-0.122, 2.922, 19.446], [1.631, 0.562, 23.433], [-0.088, 10.257, 18.953], [3.383, 1.712, 23.013], [6.623, 4.258, 17.619], [7.468, 8.114, 16.063], [1.628, 5.816, 23.441], [-0.12, 2.966, 21.434], [8.631, 8.256, 23.382], [5.264, 7.068, 19.342], [0.85, 9.87, 13.957], [3.203, 2.459, 19.235], [5.135, 0.562, 23.436], [3.511, 3.935, 17.809], [8.738, 3.777, 15.81], [1.643, 9.349, 19.75], [6.763, 2.807, 19.205], [8.551, 4.094, 19.675], [-0.122, 5.491, 21.626], [3.378, 6.966, 23.01], [5.075, 0.189, 17.848], [8.631, 9.623, 21.904], [6.479, 2.968, 15.803], [6.932, 8.404, 19.283], [5.271, 4.141, 19.802], [10.223, 2.226, 16.221], [0.26, 6.41, 17.322], [8.628, 5.814, 23.443], [-0.12, 1.709, 23.014], [5.132, 9.627, 21.908], [5.14, 9.537, 19.693], [5.13, 5.818, 23.44], [2.705, 5.707, 15.848], [7.66, 7.086, 17.996], [1.656, 4.161, 19.669], [6.883, 0.241, 21.615], [5.13, 3.004, 23.388], [8.632, 3.0, 23.396], [1.63, 9.63, 21.904], [1.627, 8.257, 23.376], [-0.12, 8.217, 21.424], [6.881, 6.963, 23.013], [-0.12, 0.244, 21.618], [8.63, 4.373, 21.921], [6.89, 2.964, 21.434], [5.127, 8.258, 23.382], [-0.338, 8.613, 17.854], [3.381, 8.218, 21.424], [1.342, 1.532, 19.452], [1.794, 5.052, 17.671], [2.911, 6.435, 18.557], [9.099, 1.545, 18.792], [3.393, 8.242, 19.317], [9.335, 5.061, 13.454], [6.885, 8.213, 21.426], [3.38, 5.49, 21.627], [4.946, 6.234, 16.402], [3.384, 0.244, 21.62], [5.131, 4.378, 21.918], [1.632, 3.003, 23.388], [5.068, 1.613, 19.468], [0.034, 3.839, 17.66], [3.517, 9.22, 17.662], [-0.121, 6.965, 23.01], [7.057, 1.337, 14.712], [4.934, 5.455, 18.258], [8.629, 0.557, 23.434], [8.592, 9.516, 19.788], [6.883, 5.49, 21.627], [1.628, 4.376, 21.917], [3.382, 2.966, 21.431], [4.67, 8.817, 14.843], [2.39, -0.103, 16.097], [1.425, 2.873, 15.696], [3.621, 7.872, 15.253], [0.606, 1.736, 12.475], [3.776, 6.65, 15.818], [6.523, 1.71, 17.455], [6.678, 9.385, 17.501], [8.241, 1.083, 14.044], [3.353, 1.27, 17.574], [2.95, 3.812, 14.612], [2.345, 5.448, 10.503], [4.316, 9.22, 13.31], [5.039, 0.906, 13.674], [0.248, 7.752, 17.02], [6.011, 8.334, 14.886], [6.795, 4.431, 14.395], [4.604, 10.136, 15.547], [2.171, 0.244, 11.554], [8.73, 5.264, 17.652]]}, "notes_on_the_results": {"known_limit": "Where our DFT code holds a lanthanide's 4f shell in the core, it uses pslibrary's PAW files with an added f projector. That projector was set by agreement with VASP, so a repeat in VASP isn't wholly independent. "}, "run_times": ["melt and quench of 2 cells with the learned potential PET-MAD, 64 runs (164 atoms): 2,063 to 5,415 s each on 4 vCPUs (AMD EPYC, Intel Xeon).", "r²SCAN relaxation in our DFT code, 128 runs (164 atoms): 121 to 945 s each on 16 vCPUs (AMD EPYC, Intel Xeon).", "HSE06 single point in our DFT code, 4 runs (164 atoms): 488 to 1,310 s each on 16 vCPUs (AMD EPYC, Intel Xeon)."]}